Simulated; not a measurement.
{"material": "amorphous Hf₅₈Al₄₂ oxynitride with 7% N", "family": "amorphous high-κ oxides", "design": {"base": "Al", "second": "Hf", "second_percent": 58, "third": null, "third_percent": 0, "fourth": null, "fourth_percent": 0, "nitrogen": 7}, "nominal_atomic_percent": {"Al": 15.39, "Hf": 21.25, "N": 4.44, "O": 58.93}, "method": "One cell of this glass, which learned potentials quenched from the melt and DFT then relaxed. One cell's values scatter about the glass's. Springs kept the hot anions from pairing. So fast a quench leaves more disorder than a real glass has, and the composition may really crystallise or unmix. VASP then calculated the cells in r²SCAN+rVV10 at one k-point, without spin. A cell counts as relaxed if no force is over 0.15 eV/Å. A learned potential proposes how the ions follow a strain or a field, and directions in which it slides are pinned. That can leave one cell's modulus a fifth too high. The moduli are Voigt's averages, an upper bound. Neighbours are counted within 1.32 times the cation's usual distance to its three nearest anions, and their means are over the cations. The mean bond length averages each kind of bond's median. The formation energy is from the elements' crystals and molecules, whose runs had their own cutoff and k-meshes, with no correction. The electrons' responses are plain r²SCAN's. The spectrum is of independent electrons on a finer mesh, with the empty bands raised by HSE06's shift. Tauc's line is fitted where α is 30,000 to 200,000 per cm, and no gap is given where it ends well below the cells' lowest transitions. The index is at 633 nm, from ε∞ in a finite field, with that spectrum's dispersion.", "check_against_measurements": {"summary": "Against measurements on dense films and bulk glasses of oxides and oxynitrides, this method's mean error, and its root-mean-square error in a change, were: density 1% low and 5% (45 cases); Young's modulus 18% low and 21% (29 cases); index 1% high and 3% (34 cases); dielectric constant κ 3% low and 37% (76 cases); Tauc gap 13% low and 23% (31 cases, and 1 with no value). Over amorphous materials of all sorts, they were 1% high and 2% for 50 bond lengths, and 1% high and 13% for 53 coordination numbers. No formation energy or thermal conductivity was compared.", "properties": {"density": {"bar": "met", "least_change_taken_as_resolved": "12%"}, "Young's modulus": {"bar": "missed, with an error in a change of 21% (23% among films), against a bar of 11% and 64% for predicting no change", "least_change_taken_as_resolved": "26%"}, "refractive index": {"bar": "missed, with an error in a change of 4.1% among films, against a bar of 3.5% and 19% for predicting no change", "least_change_taken_as_resolved": "7%"}, "dielectric constant κ": {"bar": "missed, with an error in a change of 37% (45% among films), against a bar of 15% and 90% for predicting no change", "least_change_taken_as_resolved": "57%"}, "Tauc gap": {"bar": "missed, with an error in a change of 23%, against a bar of 9% and 39% for predicting no change", "least_change_taken_as_resolved": "26%"}, "mean bond length": {"bar": "missed, with an error in a change of 2.7% among films, against a bar of 2% and 22% for predicting no change", "least_change_taken_as_resolved": "4%"}, "mean coordination number": {"bar": "missed, with an error in a change of 13% (15% among films), against a bar of 10% and 69% for predicting no change", "least_change_taken_as_resolved": "17%"}}}, "atoms_in_the_cell": {"Al": 16, "Hf": 21, "N": 4, "O": 60}, "density_g_per_cm3": 7.566, "youngs_modulus_gpa": 188.179, "mean_coordination": 5.811, "mean_bond_length_angstrom": 2.015, "formation_energy_ev_per_atom": -3.399, "static_dielectric_constant": 15.926, "refractive_index": 2.014, "tauc_gap_ev": 4.658, "bulk_modulus_gpa": 148.244, "shear_modulus_gpa": 73.026, "electronic_dielectric_constant": 3.941, "hse06_gap_between_levels_at_gamma_ev": 4.943, "failures": [], "structure_from_the_learned_potential": {"cubic_cell_side_angstrom": 10.464, "positions_angstrom": {"Al": [[7.208, 3.079, 0.171], [7.684, 2.897, 3.063], [2.86, 0.071, 7.127], [6.182, 9.913, 5.555], [3.277, 2.149, 2.004], [1.079, 1.229, 4.356], [10.236, 2.803, 8.237], [9.877, 4.083, 5.03], [1.208, 6.967, 5.928], [8.01, 5.924, 0.596], [5.317, 4.472, 2.77], [8.329, 0.821, 9.157], [1.609, 8.884, 9.071], [2.198, 7.117, 3.547], [3.248, 5.953, 8.833], [5.042, 2.358, 4.671]], "Hf": [[7.746, 2.044, 6.446], [8.878, 9.981, 3.569], [2.677, 2.926, 9.24], [10.151, 2.098, 0.894], [6.281, 7.688, 2.813], [9.389, 5.76, 7.327], [3.543, 9.886, 4.192], [9.759, 9.724, 6.847], [6.601, 5.326, 5.476], [4.233, 8.479, 10.254], [4.209, 7.768, 6.741], [9.052, 8.784, 0.351], [5.244, 1.039, 9.456], [9.437, 6.714, 3.206], [0.882, 6.181, 0.029], [6.851, 7.934, 8.387], [2.574, 4.357, 6.279], [6.078, 0.295, 2.05], [5.921, 4.816, 8.396], [1.676, 4.356, 3.03], [1.263, 9.809, 1.831]], "N": [[4.945, 6.816, 8.821], [10.049, 8.701, 2.177], [5.541, 9.419, 3.77], [7.412, 6.092, 7.53]], "O": [[4.359, 9.863, 6.125], [4.896, 5.892, 6.298], [1.732, 6.151, 2.031], [3.718, 3.105, 5.403], [3.691, 3.836, 2.569], [2.327, 0.756, 2.973], [10.398, 10.386, 4.937], [8.118, 8.105, 3.981], [5.73, 3.049, 9.43], [10.257, 7.678, 6.857], [6.2, 3.638, 4.143], [6.947, 1.179, 0.284], [0.585, 7.349, 4.298], [1.462, 3.163, 7.495], [6.333, 3.416, 1.768], [4.634, 1.439, 3.159], [9.433, 1.22, 7.576], [6.89, 1.136, 8.096], [8.446, 9.41, 8.539], [8.609, 2.851, 4.628], [8.783, 2.575, 9.596], [0.803, 2.328, 9.672], [4.68, 10.272, 0.716], [9.664, 6.25, 1.104], [2.534, 5.559, 4.469], [2.499, 7.313, 9.833], [1.092, 10.021, 7.734], [0.978, 2.995, 4.617], [7.704, 7.418, 10.183], [0.547, 5.254, 6.036], [2.459, 6.447, 7.226], [1.482, 2.844, 1.698], [7.56, 6.145, 2.271], [8.61, 5.612, 5.098], [2.362, 0.599, 5.472], [3.579, 1.286, 8.222], [6.528, 3.701, 6.733], [9.532, 0.263, 0.064], [2.83, 8.027, 5.173], [8.721, 3.224, 1.618], [6.223, 8.338, 6.475], [10.21, 4.811, 3.37], [6.069, 1.273, 5.521], [7.249, 4.792, 10.052], [5.64, 9.435, 9.094], [3.194, 8.967, 8.14], [10.374, 0.865, 2.584], [3.797, 4.342, 8.054], [7.42, 9.239, 1.72], [9.268, 3.666, 6.946], [8.024, 10.27, 5.662], [0.163, 8.039, 9.75], [3.689, 2.056, 0.303], [5.033, 7.527, 1.295], [5.483, 6.013, 3.699], [2.642, 8.656, 2.748], [7.641, 1.095, 3.055], [2.356, 4.835, 9.982], [2.132, 9.749, 0.076], [10.247, 5.288, 9.044]]}}, "structure_relaxed_by_dft": {"cubic_cell_side_angstrom": 10.448, "positions_angstrom": {"Al": [[7.194, 3.075, 0.167], [7.671, 2.903, 3.06], [2.86, 0.073, 7.112], [6.175, 9.893, 5.543], [3.265, 2.149, 2.002], [1.073, 1.232, 4.352], [10.221, 2.817, 8.236], [9.864, 4.082, 5.022], [1.218, 6.968, 5.929], [7.991, 5.902, 0.599], [5.315, 4.471, 2.762], [8.312, 0.82, 9.15], [1.598, 8.874, 9.049], [2.198, 7.111, 3.549], [3.245, 5.934, 8.838], [5.044, 2.362, 4.664]], "Hf": [[7.742, 2.04, 6.43], [8.86, 9.975, 3.562], [2.666, 2.916, 9.233], [10.117, 2.098, 0.898], [6.278, 7.672, 2.801], [9.382, 5.753, 7.313], [3.542, 9.887, 4.184], [9.746, 9.716, 6.838], [6.597, 5.343, 5.473], [4.218, 8.464, 10.226], [4.207, 7.744, 6.738], [9.026, 8.762, 0.349], [5.235, 1.026, 9.427], [9.439, 6.71, 3.195], [0.88, 6.177, 0.028], [6.845, 7.915, 8.373], [2.586, 4.366, 6.273], [6.066, 0.305, 2.04], [5.905, 4.786, 8.369], [1.674, 4.35, 3.036], [1.265, 9.797, 1.826]], "N": [[4.934, 6.82, 8.788], [10.043, 8.688, 2.177], [5.541, 9.407, 3.761], [7.392, 6.076, 7.495]], "O": [[4.358, 9.845, 6.119], [4.859, 5.849, 6.283], [1.706, 6.153, 2.033], [3.717, 3.1, 5.392], [3.686, 3.827, 2.576], [2.316, 0.765, 2.974], [10.386, 10.369, 4.933], [8.1, 8.08, 3.973], [5.725, 3.031, 9.405], [10.249, 7.676, 6.86], [6.202, 3.642, 4.133], [6.947, 1.166, 0.266], [0.584, 7.34, 4.301], [1.46, 3.173, 7.497], [6.301, 3.381, 1.759], [4.621, 1.426, 3.162], [9.425, 1.222, 7.566], [6.886, 1.13, 8.075], [8.429, 9.396, 8.54], [8.607, 2.841, 4.617], [8.766, 2.574, 9.58], [0.796, 2.316, 9.666], [4.676, 10.248, 0.708], [9.637, 6.267, 1.089], [2.539, 5.556, 4.464], [2.493, 7.3, 9.818], [1.091, 10.027, 7.721], [0.982, 3.001, 4.618], [7.673, 7.396, 10.167], [0.561, 5.25, 6.026], [2.454, 6.432, 7.234], [1.474, 2.84, 1.692], [7.547, 6.106, 2.276], [8.612, 5.596, 5.102], [2.356, 0.599, 5.466], [3.574, 1.285, 8.21], [6.525, 3.692, 6.71], [9.516, 0.26, 0.07], [2.814, 8.016, 5.187], [8.689, 3.242, 1.602], [6.215, 8.307, 6.45], [10.188, 4.8, 3.358], [6.068, 1.27, 5.506], [7.225, 4.785, 10.028], [5.618, 9.422, 9.051], [3.175, 8.95, 8.118], [10.346, 0.874, 2.589], [3.793, 4.328, 8.06], [7.412, 9.23, 1.715], [9.257, 3.665, 6.932], [8.014, 10.24, 5.646], [0.161, 8.023, 9.723], [3.698, 2.054, 0.307], [5.037, 7.503, 1.274], [5.468, 6.014, 3.698], [2.638, 8.651, 2.757], [7.626, 1.102, 3.046], [2.356, 4.825, 9.986], [2.134, 9.726, 0.073], [10.231, 5.247, 9.036]]}}, "run_times": ["melt and quench on the learned potential PET-MAD-S 1.6 (with VASP's single points, to correct its pressure), 6 runs (101 atoms): 5,407 to 6,316 s each on 4 vCPUs (Intel Xeon).", "r²SCAN+rVV10 relaxation in VASP, 6 runs (101 atoms): 312 to 595 s each on 16 vCPUs (AMD EPYC).", "r²SCAN response to a field in VASP, 4 runs (101 atoms): 890 to 1,664 s each on 16 vCPUs (AMD EPYC, Intel Xeon).", "r²SCAN+rVV10 force constants in VASP, 4 runs (101 atoms): 515 to 712 s each on 16 vCPUs (AMD EPYC, Intel Xeon).", "r²SCAN+rVV10 elastic constants in VASP, 6 runs (101 atoms): 848 to 1,304 s each on 16 vCPUs (AMD EPYC, Intel Xeon).", "HSE06 levels in VASP, 4 runs (101 atoms): 130 to 341 s each on 16 vCPUs (AMD EPYC, Intel Xeon).", "r²SCAN optical spectrum in VASP, 4 runs (101 atoms): 463 to 700 s each on 16 vCPUs (AMD EPYC)."]}